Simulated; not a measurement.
{"formula": "NaYbP2S6", "space_group": "P-1", "property": "relaxed structure and ground state", "method": {"name": "r²SCAN", "program": "dft", "spin_orbit_shift_from": {"band gap": "r²SCAN+SOC", "formation energy": "r²SCAN+SOC"}, "in_general": "The crystal is relaxed with density functional theory in a plane-wave PAW code, using r²SCAN, a meta-GGA functional, with spin. DFT starts from a learned potential's guess (PET-MAD or PET-OMat) where that lies near the starting structure, and from the starting structure too where the guess goes far. A few collinear magnetic orders are tried wherever a moment survives, and the relaxation keeps the starting symmetry unless such an order lowers it. All this is at 0 K, for perfectly ordered crystals, without zero-point energy, spin–orbit coupling, a Hubbard U or long-range dispersion forces.", "caveats": ["r²SCAN binds trivalent Yb too weakly, by about 0.6 eV for each Yb atom beyond its usual error, and divalent YbCl₂ by 0.4, in our tests against measurement. It also puts Yb's filled 4f levels too high, which narrows the gap of a compound of divalent Yb or closes it.", "The ground state's runs didn't search the filling of the open d or f shell, so a state of lower energy, perhaps with a gap, may have been missed."]}, "notes": ["r²SCAN binds trivalent Yb too weakly, by about 0.6 eV for each Yb atom beyond its usual error, and divalent YbCl₂ by 0.4, in our tests against measurement. It also puts Yb's filled 4f levels too high, which narrows the gap of a compound of divalent Yb or closes it."], "structure": {"cell": {"a": 6.935, "b": 7.127, "c": 9.165, "alpha": 86.99, "beta": 87.95, "gamma": 88.47}, "sites": [["Na", "2i", 0.0333, 0.1053, 0.2174], ["Yb", "2i", 0.4785, 0.6182, 0.2474], ["P", "2i", 0.1501, 0.5366, 0.5281], ["P", "2i", 0.4343, 0.8907, 0.9355], ["S", "2i", 0.1497, 0.533, 0.7482], ["S", "2i", 0.2062, 0.7958, 0.0605], ["S", "2i", 0.2012, 0.7886, 0.427], ["S", "2i", 0.33, 0.3355, 0.4476], ["S", "2i", 0.3572, 0.3161, 0.0636], ["S", "2i", 0.3686, 0.0192, 0.7426]], "relaxed_in": "r²SCAN", "starting_structure": "a measured one from the Crystallography Open Database", "before_relaxation": {"space_group": "P-1", "cell": {"a": 6.824, "b": 7.037, "c": 9.107, "alpha": 87.17, "beta": 87.62, "gamma": 88.3}, "sites": [["Na", "2i", 0.0317, 0.1023, 0.2323], ["Yb", "2i", 0.4727, 0.6186, 0.2441], ["P", "2i", 0.15, 0.536, 0.5269], ["P", "2i", 0.4341, 0.8913, 0.9355], ["S", "2i", 0.153, 0.5268, 0.7489], ["S", "2i", 0.2023, 0.7959, 0.059], ["S", "2i", 0.2029, 0.7916, 0.4293], ["S", "2i", 0.3329, 0.3335, 0.4425], ["S", "2i", 0.3536, 0.3193, 0.0595], ["S", "2i", 0.3762, 0.0191, 0.7402]]}}, "values": {"volume_Å3_per_atom": 22.6, "density_g_per_cm3": 3.31, "formation_energy_eV_per_atom": -0.979, "cohesive_energy_eV_per_atom": 3.74, "band_gap_eV": 0.0, "formation_energy_with_spin_orbit_eV_per_atom": -0.988, "band_gap_with_spin_orbit_eV": 0.0, "magnetic_order": "ferromagnetic", "net_spin_moment_μB_per_formula_unit": 1.0, "largest_atomic_spin_moment_μB": 0.68}, "measured": ["Measured at an unlisted temperature: a = 6.824 Å, b = 7.037 Å, c = 9.107 Å, α = 87.17°, β = 87.62° and γ = 88.30° (Goh et al., Journal of Solid State Chemistry 160, 195, 2001; COD 1526108). The relaxed volume is 3.6% larger. In the measured cell, the relaxed fractional coordinates put every atom within 0.14 Å of its measured place."], "notes_on_the_results": {"notes": ["Relaxed NaYbP₂S₆: space group P-1, 20 atoms in the primitive cell, 22.60 Å³ per atom, 3.31 g/cm³", "Neighbours: Na has 7 S at 2.87 to 3.50 Å [1 more S at 3.70 Å]. Yb has 8 S at 2.77 to 3.17 Å. P1 and P2 have 3 S at 2.01 to 2.04 Å and 1 P at 2.24 Å. S1, S3 and S6 have 1 P at 2.01 to 2.02 Å, 1 Yb at 2.77 to 2.83 Å and 1 Na at 2.87 to 3.12 Å. S2 has 1 P at 2.03 Å, 1 Yb at 2.83 Å and 2 Na at 2.91 and 3.13 Å. S4 has 1 P at 2.03 Å, 2 Yb at 2.84 and 3.17 Å and 1 Na at 3.50 Å. S5 has 1 P at 2.04 Å, 2 Yb at 2.96 and 3.05 Å and 1 Na at 3.00 Å. The shortest Yb–P distance is 3.39 Å and Na–P 3.58 Å.", "DFT ends in this structure both from the starting structure and from a learned potential's guess.", "Formation energy: −0.979 eV per atom, from bcc Na (space group Im-3m), fcc Yb (space group Fm-3m), black P (space group Cmce; measured enthalpies usually start from red P or else from white P, which lies higher) and orthorhombic S₈ (space group Fddd).", "Magnetism: undecided, since the lowest states are too close to rank with confidence. One has opposed spins and no net moment, and the results here are for another, which is ferromagnetic, with a net moment of 1.00 μB per formula unit (μ₀M = 0.051 T). The moments within atomic spheres, whose radii are about 0.4 of each atom's shortest bond and so grow with it, are Yb 0.68, S3 0.06 μB.", "This is the lowest state found from 17 collinear starts. On the structure relaxed from parallel spins, rougher runs with fewer k-points give the states these energies in meV per Yb, by the share of Yb–Yb pairs that are opposed: parallel, 0; all at 4.86 Å, all at 4.92 Å and none at 6.91 Å, +0.8; none at 4.86 Å, all at 4.92 Å and all at 6.91 Å, +1.1; all at 4.86 Å, all at 4.92 Å and all at 6.91 Å, +1.2. With the full k-points, and relaxed only where that promised a gain, the best other state lies 1.2 meV per Yb higher. The list leaves out further states, from +1.2 up.", "Band gap (r²SCAN): none, so it is a metal. The density of states at the Fermi level, averaged over about 0.1 eV, is 0.53 per eV per atom. Its spin polarisation is 77%, in favour of the minority spin. It is on the verge of being a half-metal, and isn't counted as one: the majority spin has a gap of 3.17 eV, with the Fermi level within 0.05 eV of its lower edge.", "In r²SCAN it is a metal with spin–orbit coupling and without it. The coupling raises the density of states at the Fermi level by 0.01 per eV per atom, to 0.54.", "Spin moments in μB with the coupling (and without it, on the same k-mesh), started from the ground state's own along c: Yb 0.60 (0.68), net 0.88 (0.99) per formula unit. Orbital moments aren't counted.", "In r²SCAN the coupling lowers the formation energy by 0.009 eV per atom, to −0.988."]}, "run_times": {"this_calculation": ["r²SCAN single point, 23 runs: from 11 s (20 atoms, 72 k-points, light settings) to 14 min (40 atoms, 36 k-points, spin-polarised, light settings) on 16 vCPUs, summing to 2.5 h.", "r²SCAN single point, 3 runs (spin-polarised): from 6.7 min (20 atoms, 200 k-points) to 27 min (40 atoms, 108 k-points) on 32 vCPUs, summing to 44 min.", "r²SCAN relaxation, 3 runs (20 atoms, spin-polarised): from 2.5 min (36 k-points, 5 steps) to 31 min (90 k-points, 9 steps) on 16 vCPUs, summing to 48 min.", "r²SCAN single point, with its SCF unconverged, 2 runs (spin-polarised): 4.0 min (20 atoms, 200 k-points) and 24 min (40 atoms, 108 k-points) on 16 vCPUs.", "r²SCAN single point with band energies, with its SCF unconverged, 3 runs (20 atoms, 216 k-points, spin-polarised): from 7.3 min (bands at 274 k-points) to 10 min (bands at 30 k-points) on 16 vCPUs (Intel Xeon), summing to 25 min.", "r²SCAN single point with band energies, 3 runs (20 atoms, 216 k-points, spin-polarised): from 4.5 min (bands at 274 k-points) to 7.5 min (bands at 59 k-points) on 32 vCPUs, summing to 17 min.", "r²SCAN single point with density of states (20 atoms, 48 k-points, 384-point k-mesh for the density of states, spin-polarised): 6.6 min on 16 vCPUs (Intel Xeon).", "r²SCAN+SOC single point with density of states (20 atoms, 48 k-points, 384-point k-mesh for the density of states): 64 min on 16 vCPUs (Intel Xeon).", "Together these used 118 vCPU-hours."]}}